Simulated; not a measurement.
{"formula": "YIrAl4", "space_group": "Pmma", "property": "optical response and colour of a metal", "method": {"name": "r²SCAN", "program": "dft", "known_error": "In our tests on 21 metals, its reflectance near 633 nm missed the measured one by 4 percentage points in the median, but by 19 to 28 in copper, TiN and AuAl₂, and in an earlier test by 38 in VN."}, "notes": ["The spectrum is that of independent particles, without local fields or spin–orbit coupling. The free electrons' damping isn't calculated, but taken as 0.1 eV. The transitions between bands are smeared by 0.1 eV, and their lifetimes, which would smooth peaks and dips, are left out.", "A reflectance is a flat surface's at normal incidence, and the colour is that of its mirror reflection in daylight. They and ε are means over polarisations. The film is free-standing and has that mean ε, and the sunlight is AM1.5G. The sphere is far smaller than the wavelength, and a value for a range is a mean over photon energy.", "The lowest plasmon is taken as the first energy at which ε₁ rises through zero with an ε₂ under 2, or under 5 if that zero is sharp. The strongest peak of energy loss can lie far higher. Over 8 eV ε₁ often grazes zero, so the plasmon can be many eV wide, and another zero could have counted. Its energy hasn't been tested against measurement."], "values": {"unscreened_plasma_energy_of_free_electrons_eV": 2.6, "least_unscreened_plasma_energy_over_polarisations_eV": 2.53, "polarisation_of_plasmon_and_onset": "none, as they are those of the mean ε", "lowest_plasmon_eV": 16.3, "interband_onset_eV": null, "reflectance_percent": {"450 nm": 55, "550 nm": 60, "633 nm": 60, "650 nm": 60}, "permittivity_at_633_nm": {"ε1": 4.4, "ε2": 33}, "interband_ε2": {"0.5 eV": 17, "0.75 eV": 20, "1 eV": 23, "1.25 eV": 26, "1.5 eV": 33, "2 eV": 32, "3 eV": 18, "5 eV": 9.0}, "colour_CIELAB": {"L*": 81, "a*": -1, "b*": 3, "C*": 4}, "sunlight_absorbed_by_an_opaque_piece_percent": 44, "daylight_through_a_10_nm_film_percent": 15, "width_of_hyperbolic_range_eV": 0.0, "absorption_of_a_small_sphere_in_water_um2_per_um3": {"400 to 700 nm": 11, "700 to 1350 nm": 2.8}, "mean_interband_ε2_from_800_to_2500_nm": 24}, "structure": {"cell": {"a": 7.76, "b": 4.092, "c": 6.841}, "sites": [["Y", "2e", 0.25, 0, 0.3769], ["Ir", "2e", 0.25, 0, 0.8002], ["Al", "2a", 0, 0, 0], ["Al", "2f", 0.25, 0.5, 0.0438], ["Al", "4j", 0.0643, 0.5, 0.6903]], "relaxed_in": "r²SCAN", "starting_structure": "a calculated one from the Alexandria database"}, "ground_state": {"method": "r²SCAN", "program": "dft", "energy_above_hull_meV_per_atom": 99, "magnetic_order": "none"}, "notes_on_the_results": {"notes": ["The free electrons' plasma energy is 2.60 eV (2.6 along a, 2.5 along b and 2.7 along c). The mean ε₁ first rises through zero at 0.42 eV, but with an ε₂ of 28 that is too damped to count as a plasmon. The lowest zero that is sharp, or has little loss, is the plasmon at 16.30 eV.", "Up to 8 eV, the mean ε₂ of the transitions between bands has a local peak of 35 at 1.8 eV. It is already over 1 at 0.3 eV, the lowest energy that is looked at, so no onset is given. A clear window, in which it stays under 1 just above the plasmon, is looked for only where the plasmon lies under 5 eV.", "At 633 nm, depending on the polarisation, it reflects 59% along a, 57% along b and 62% along c, a contrast of 6 points by the unrounded values.", "The absorption of a small sphere of it in water has no strong, clear peak between 0.5 and 5 eV, but rises to 58 μm² per μm³ by 5 eV. The sphere's plasmon needs ε₁ near −3.5 and a small ε₂.", "From 2.07 eV to 3.34 eV, ε₁ is negative for one polarisation and positive for another, and that is the widest of several such stretches. But to count as hyperbolic it has to be larger in size than ε₂ in both, and no such range is 0.05 eV wide. Within that stretch it comes nearest at 2.88 eV, where ε is −4.0 + 18i along a, 3.8 + 18i along b and −5.9 + 19i along c."]}, "run_times": {"this_property": ["r²SCAN single point with independent-particle optics (12 atoms, 280 k-points, 140-point k-mesh for the optics, 125 bands, k·p interpolation between the k-points): 1.9 min on 4 vCPUs (Intel Xeon)."]}}